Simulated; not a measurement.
{"formula": "Ti4C2SbS", "space_group": "P-6m2", "property": "Mössbauer parameters", "of": {"nucleus": "121Sb"}, "method": {"name": "r²SCAN", "program": "dft", "known_error": "In our tests its isomer shifts missed 16 measured ones by 0.5 mm/s on average, and its quadrupole couplings missed 83 measured ones of various elements, three of them Sb's, by 10% in the median."}, "notes": ["The parameters are for atoms at rest. Velocities are for the γ ray of 37.13 keV. The coupling is eQVzz, for the ground level's tabulated quadrupole moment Q of −543 mb (Stone, IAEA, INDC(NDS)-0833, 2021).", "The isomer shift is against InSb, from the density at the nucleus by a straight line that is fitted to the measured shifts of 16 sites. In our tests that line put InSb itself at +0.47 mm/s, and not at zero. How well it ranks similar crystals hasn't been tested.", "Spin–orbit coupling is left out, which can move the gradients at and beside Sb. In our tests it moved some heavy elements' by next to nothing, and Bi's in Bi₂Se₃ by over half."], "structure": {"cell": {"a": 3.216, "c": 12.224}, "sites": [["Ti", "2g", 0, 0, 0.3616], ["Ti", "2h", "1/3", "2/3", 0.1818], ["C", "2i", "2/3", "1/3", 0.2699], ["Sb", "1a", 0, 0, 0], ["S", "1d", "1/3", "2/3", 0.5]], "relaxed_in": "r²SCAN", "starting_structure": "a calculated one from the Open Quantum Materials Database"}, "values": {"sites": {"Sb": {"isomer_shift_mm_per_s": -0.18, "quadrupole_coupling_mm_per_s": 11.08, "Vzz_1e21_V_per_m2": -25.3, "asymmetry": 0, "Vzz_axis": "along c"}}}, "ground_state": {"method": "r²SCAN", "program": "dft", "energy_above_hull_meV_per_atom": 8, "magnetic_order": "none"}, "notes_on_the_results": {"notes": ["By Löwdin's projections, Sb's valence shell holds 1.64 s and 3.61 p electrons, of which the p orbital along the axis of Vzz holds 1.39 electrons, and the two across it 1.11 each on average. These counts move charge from anions to cations, so they compare only between sites with like neighbours, and to about 0.03 electron. In our tests such counts followed large changes of a gradient, but not always those of about 10%. In a few test crystals an s electron was worth about −19 mm/s of shift, and a p electron +1."]}, "run_times": {"this_property": ["r²SCAN single point with electric field gradients (8 atoms, 4,375 k-points): 16 s on 16 vCPUs (AMD EPYC).", "r²SCAN single point with electric field gradients (8 atoms, 2,400 k-points): 38 s on 4 vCPUs (AMD EPYC).", "r²SCAN single point (8 atoms, 900 k-points): 16 s on 4 vCPUs (AMD EPYC).", "Together these used 7.9 vCPU-minutes."]}}